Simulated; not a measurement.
{"formula": "YPd3Zn2", "space_group": "P6_3/mmc", "property": "optical response and colour of a metal", "method": {"name": "r²SCAN", "program": "dft", "known_error": "In our tests on 21 metals, its reflectance near 633 nm missed the measured one by 4 percentage points in the median, but by 19 to 28 in copper, TiN and AuAl₂, and in an earlier test by 38 in VN."}, "notes": ["The spectrum is that of independent particles, without local fields or spin–orbit coupling. The free electrons' damping isn't calculated, but taken as 0.1 eV. The transitions between bands are smeared by 0.1 eV, and their lifetimes, which would smooth peaks and dips, are left out.", "A reflectance is a flat surface's at normal incidence, and the colour is that of its mirror reflection in daylight. They and ε are means over polarisations. The film is free-standing and has that mean ε, and the sunlight is AM1.5G. The sphere is far smaller than the wavelength, and a value for a range is a mean over photon energy.", "The lowest plasmon is taken as the first energy at which ε₁ rises through zero with an ε₂ under 2, or under 5 if that zero is sharp. The strongest peak of energy loss can lie far higher. Over 8 eV ε₁ often grazes zero, so the plasmon can be many eV wide, and another zero could have counted. Its energy hasn't been tested against measurement."], "structure": {"cell": {"a": 4.346, "c": 12.38}, "sites": [["Y", "2b", 0, 0, 0.25], ["Pd", "2a", 0, 0, 0], ["Pd", "4f", "1/3", "2/3", 0.1285], ["Zn", "4f", "1/3", "2/3", 0.5784]], "relaxed_in": "r²SCAN", "starting_structure": "a calculated one from the Alexandria database"}, "values": {"unscreened_plasma_energy_of_free_electrons_eV": 5.15, "least_unscreened_plasma_energy_over_polarisations_eV": 4.3, "polarisation_of_plasmon_and_onset": "across c", "lowest_plasmon_eV": 11.76, "interband_onset_eV": null, "reflectance_percent": {"450 nm": 40, "550 nm": 50, "633 nm": 54, "650 nm": 60}, "permittivity_at_633_nm": {"ε1": -4.8, "ε2": 8.1}, "interband_ε2": {"0.5 eV": 62, "0.75 eV": 69, "1 eV": 42, "1.25 eV": 21, "1.5 eV": 14, "2 eV": 8.1, "3 eV": 9.3, "5 eV": 7.4}, "plasmonic_quality_−ε1/ε2_at_633_nm": 0.59, "colour_CIELAB": {"L*": 76, "a*": -2, "b*": 9, "C*": 9}, "sunlight_absorbed_by_an_opaque_piece_percent": 35, "daylight_through_a_10_nm_film_percent": 39, "width_of_hyperbolic_range_eV": 0.0, "absorption_of_a_small_sphere_in_water_um2_per_um3": {"400 to 700 nm": 26, "700 to 1350 nm": 4.5}, "mean_interband_ε2_from_800_to_2500_nm": 40}, "ground_state": {"method": "r²SCAN", "program": "dft", "energy_above_hull_meV_per_atom": 14, "magnetic_order": "none"}, "notes_on_the_results": {"notes": ["The free electrons' plasma energy is 5.15 eV (5.5 across c and 4.3 along c). The plasmon is given for light polarised across c, where the crystal conducts best. That polarisation's ε₁ first rises through zero at 2.81 eV, but with an ε₂ of 8.1 that is too damped to count as a plasmon. The lowest zero that is sharp, or has little loss, is the plasmon at 11.76 eV.", "Up to 8 eV, the mean ε₂ of the transitions between bands has a local peak of 11 at 2.3 eV. For light polarised across c, the ε₂ of the transitions between bands is already over 1 at 0.3 eV, the lowest energy that is looked at, so no onset is given. A clear window, in which it stays under 1 just above the plasmon, is looked for only where the plasmon lies under 5 eV.", "At 633 nm, by axis, ε is −5.8 + 8.2i across c and −2.7 + 7.7i along c. Depending on the polarisation, it reflects 58% across c and 47% along c, a contrast of 11 points.", "The absorption of a small sphere of it in water has no strong, clear peak between 0.5 and 5 eV, but rises to 69 μm² per μm³ by 5 eV. The sphere's plasmon needs ε₁ near −3.5 and a small ε₂.", "From 5.69 eV to 6.72 eV, ε₁ is negative for one polarisation and positive for another, and that is the widest of several such stretches. But to count as hyperbolic it has to be larger in size than ε₂ in both, and no such range is 0.05 eV wide. Within that stretch it comes nearest at 6.20 eV, where ε is −1.1 + 3.5i across c and 1.2 + 4.1i along c."]}, "run_times": {"this_property": ["r²SCAN single point with independent-particle optics (12 atoms, 400 k-points, 193 bands, k·p interpolation between the k-points): 2.0 min on 4 vCPUs (AMD EPYC)."]}}